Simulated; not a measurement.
{"formula": "Zn2P2O7", "space_group": "P-1", "property": "electric field gradients and quadrupole couplings", "method": {"name": "r²SCAN", "program": "dft", "known_error": "In our tests on 74 crystals, 83 quadrupole couplings of various elements lay typically 10% from the measured ones, and within 25% four times in five, though small ones can be far off."}, "notes": ["The gradients are for atoms at rest. Vzz is the tensor's principal value of largest size. A coupling is the size of eQVzz/h, for the isotope's tabulated quadrupole moment Q (Stone, IAEA, INDC(NDS)-0833, 2021). A site's number counts its element's sites in the structure's order.", "The remaining notes are on the crystal's structure and ground state.", "The gap in r²SCAN is typically 20 to 30% too narrow, by our tests."], "caution": "Some of these results are doubtful; see the notes after them.", "structure": {"cell": {"a": 4.561, "b": 5.083, "c": 5.598, "alpha": 101.76, "beta": 100.49, "gamma": 100.63}, "sites": [["Zn", "2i", 0.4721, 0.3421, 0.7135], ["P", "2i", 0.0904, 0.7914, 0.7905], ["O", "1a", 0, 0, 0], ["O", "2i", 0.2148, 0.3868, 0.3752], ["O", "2i", 0.2735, 0.617, 0.9221], ["O", "2i", 0.2755, 0.9559, 0.6505]], "relaxed_in": "r²SCAN", "starting_structure": "a calculated one from the Open Quantum Materials Database"}, "values": {"sites": {"Zn": {"Vzz_1e21_V_per_m2": -5.9, "asymmetry": 0.8, "Vzz_axis": "towards a neighbouring O", "isotope": "67Zn", "quadrupole_coupling_size_MHz": 17.4, "highest_NQR_line_MHz": 4.75}, "P": {"Vzz_1e21_V_per_m2": 6.47, "asymmetry": 0.24}, "O1": {"Vzz_1e21_V_per_m2": 15.9, "asymmetry": 0.05, "isotope": "17O", "quadrupole_coupling_size_MHz": 9.84, "highest_NQR_line_MHz": 2.95}, "O2": {"Vzz_1e21_V_per_m2": 9.58, "asymmetry": 0.67, "isotope": "17O", "quadrupole_coupling_size_MHz": 5.93, "highest_NQR_line_MHz": 1.66}, "O3": {"Vzz_1e21_V_per_m2": 9.39, "asymmetry": 0.77, "isotope": "17O", "quadrupole_coupling_size_MHz": 5.81, "highest_NQR_line_MHz": 1.6}, "O4": {"Vzz_1e21_V_per_m2": 10.0, "asymmetry": 0.47, "isotope": "17O", "quadrupole_coupling_size_MHz": 6.2, "highest_NQR_line_MHz": 1.79}}}, "ground_state": {"method": "r²SCAN", "program": "dft", "energy_above_hull_meV_per_atom": 8, "magnetic_order": "none"}, "notes_on_the_results": {"notes": ["Where the asymmetry is near 1, Vzz's sign and axis say little.", "The remaining notes are on the crystal's structure and ground state.", "The crystal's relaxation began in space group P1 with 11 atoms in the primitive cell, and ended within 0.03 Å of the higher symmetry of space group P-1.", "The crystal lies 8 meV per atom above another structure of this formula, one from the Materials Project in space group Pbcm."]}, "run_times": {"this_property": ["r²SCAN single point with electric field gradients (11 atoms, 336 k-points): 11 s on 16 vCPUs (AMD EPYC)."]}}